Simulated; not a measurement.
{"formula": "MnPd2Pt9", "space_group": "P4/mmm", "property": "Bader charges", "method": {"name": "r²SCAN, with Bader's analysis of the density", "program": "our DFT code", "known_error": "In our tests on over 100 crystals, our DFT code's and VASP's mean charges of an element differed by 0.01 e in the median, and by about 0.3 e at most, in perchlorates, where our DFT code's match a calculation with all the electrons."}, "notes": ["Sites are numbered by element in the order of the structure's list, and are given only where an element's atoms differ by 0.05 e or more.", "A Bader charge is not an oxidation state: in a salt it's usually smaller, and in an alloy it also counts how the atoms share the space.", "Our own script averages the atoms' charges, and gives any maximum of the density on a bond between two like atoms of a non-metal or metalloid to those atoms.", "Electrons between the atoms, as in an electride, count as an atom's unless the density has a maximum there.", "The values leave out spin–orbit coupling.", "The remaining notes are on the crystal's structure and ground state.", "r²SCAN can give a metal moments that are too large, or that the real one lacks, and can choose the wrong order."], "values": {"mean_charges_e": {"Mn": 1.14, "Pd": 0.18, "Pt": -0.17}, "charges_of_unlike_sites_e": {"Pt1": -0.31, "Pt2": -0.07, "Pt3": -0.09, "Pt4": -0.22}, "mean_basin_volumes_Å3": {"Mn": 9.4, "Pd": 13.5, "Pt": 16.1}}, "structure": {"cell": {"a": 3.912, "c": 11.842}, "sites": [["Mn", "1a", 0, 0, 0], ["Pd", "2g", 0, 0, 0.3336], ["Pt", "1c", 0.5, 0.5, 0], ["Pt", "2e", 0, 0.5, 0.5], ["Pt", "2h", 0.5, 0.5, 0.3308], ["Pt", "4i", 0, 0.5, 0.1634]], "relaxed_in": "r²SCAN", "starting_structure": "a calculated one from the Alexandria database"}, "ground_state": {"method": "r²SCAN", "program": "our DFT code", "energy_above_hull_meV_per_atom": 0, "magnetic_order": "ferromagnetic"}, "run_times": {"this_property": ["Our DFT code, r²SCAN single point with Bader charges (12 atoms, 648 k-points, spin-polarised): 41 s on 16 vCPUs (AMD EPYC)."]}}